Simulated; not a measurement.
{"formula": "Zr4IrSi", "space_group": "P4/mcc", "property": "orbital make-up of the electronic states", "method": {"name": "r²SCAN, with Löwdin's projections of the states", "program": "our DFT code", "known_error": "In our tests on 61 crystals, our DFT code and VASP agreed within 0.05 eV on a centre and 1 point on a share nine times in ten, but another choice of orbitals often changes a share by 10 to 60% of itself, and typically moves a centre by 0.1 eV, or by 0.3 for an early metal's d and 0.7 for a metal's p."}, "notes": ["Our DFT code projects the states on free atoms' orbitals, made orthogonal by Löwdin's method, and our own script averages over energy, so counts and shares are approximate.", "A shell's centre is the mean energy of the middle 80% of its filled states, over all its element's atoms, and its marks are the means around their 10% and 90% points. Its count includes its share of the bonds, so a formally empty shell has one too.", "Energies are from the Fermi level, and states are counted down to −12 eV, or −17 for Zr 4d and Si 3p. A shell may have gaps between its marks, so its centre is a mean and needn't be a level. Weight in a distant band can pull a mark far out, and the centre too.", "Densities of states are of both spins, and are converged to about 5%, except beside narrow peaks and in dips. Those at the Fermi level are averaged over about 0.1 eV, so beside a steep edge they take in its tail.", "The rest of the states lies in shells that aren't named, such as most elements' outer s, or in no orbital, as between the atoms. Most metals' empty p shells aren't projected on, so their neighbours' counts and shares take in part of that weight.", "These states are calculated without spin–orbit coupling, which would split Ir 5d."], "structure": {"cell": {"a": 6.57, "c": 5.533}, "sites": [["Zr", "8m", 0.1616, 0.3351, 0], ["Ir", "2a", 0, 0, 0.25], ["Si", "2c", 0.5, 0.5, 0.25]], "relaxed_in": "r²SCAN", "starting_structure": "a calculated one from the Alexandria database"}, "values": {"filled_shells": {"Zr 4d": {"electrons_per_atom": 3.0, "centre_eV": -1.66, "lower_mark_eV": -4.4, "upper_mark_eV": -0.2}, "Ir 5d": {"electrons_per_atom": 7.9, "centre_eV": -3.24, "lower_mark_eV": -4.5, "upper_mark_eV": -1.4}, "Si 3p": {"electrons_per_atom": 3.0, "centre_eV": -2.84, "lower_mark_eV": -5.6, "upper_mark_eV": -1.0}}, "states_at_the_fermi_level_per_eV_per_atom": 1.07, "mean_states_per_eV_per_atom_in_ranges_from_the_fermi_level": {"−1.5 to 0 eV": 1.01, "−0.3 to 0 eV": 1.24, "0 to 0.3 eV": 0.88, "0 to 1.5 eV": 0.79}, "shares_at_the_fermi_level_percent": {"Zr 4d": 77, "Ir 5d": 7, "Si 3p": 3, "the rest": 13}, "states_at_the_fermi_level_per_eV_per_atom_of_its_element": {"Zr 4d": 1.24, "Ir 5d": 0.43, "Si 3p": 0.21}}, "ground_state": {"method": "r²SCAN", "program": "our DFT code", "energy_above_hull_meV_per_atom": 76, "magnetic_order": "none"}, "notes_on_the_results": {"notes": ["Within 1.5 eV of the Fermi level the density of states, per eV and atom and averaged over about 0.1 eV, is highest (1.30) at −0.10 eV. Within 1.5 eV of the Fermi level it is lowest (0.56) at −1.05 eV."]}, "run_times": {"this_property": ["Our DFT code, r²SCAN single point with density of states (12 atoms, 252 k-points, 1,200-point k-mesh for the density of states): 23 s on 16 vCPUs (AMD EPYC)."]}}